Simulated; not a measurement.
{"series": "Capture at the levels of Al_Ga–v_N in wurtzite GaN", "what_changes": "the charge", "about": "These values are gathered from the members' own records, and the series may have further members that aren't given here. A pair of members is compared in the methods that have both. The methods disagree on it if two put it in opposite orders, each by more than any stated margin, and it's otherwise too close to tell if one is within that margin. Signs are counted likewise. A percentage is null where the mean size is within the margin. Agreement between methods doesn't show that they're right.", "quantities": [{"quantity": "the level above the valence band, in eV", "methods_and_checks": ["DFT, in supercells of 120 to 224 sites, with the screened hybrid HSE06, r²SCAN with 1/ε∞ of exact exchange (DD-r²SCAN), the middle-range hybrid HISS and plain r²SCAN. Each has its own band edges and its own curves, along the line between the two charges' minima. A small v is a vacancy. HSE06's levels passed their lab check, missing 55 measured ones, mostly in Si, Ge and GaN, by 0.13 eV on average (10% of the gap), while HISS's and r²SCAN's failed it. HSE06's differences within a host missed by 0.14 eV, nearly their own mean size, its only three in oxides were about 0.4 eV too shallow, and no gate oxide or silicon nitride was checked."], "members": [{"member": "(+3/+2)", "note": "+2 is never the stable charge. Its own record has further notes.", "HSE06": 0.63, "DD-r²SCAN": 0.84, "r²SCAN": 0.02}, {"member": "(+2/+1)", "note": "+2 is never the stable charge. Its own record has further notes. It's outside the gap in r²SCAN.", "HSE06": 0.45, "HISS": 0.92, "r²SCAN": -0.07}]}, {"quantity": "the mean of the two charges' relaxation energies, in eV", "methods_and_checks": ["DFT, in supercells of 120 to 224 sites, with the screened hybrid HSE06, r²SCAN with 1/ε∞ of exact exchange (DD-r²SCAN), the middle-range hybrid HISS and plain r²SCAN. Each has its own band edges and its own curves, along the line between the two charges' minima. A small v is a vacancy. These missed their lab check: 20 in HSE06, mostly in GaN, were too large by 0.17 eV on average (53% of their mean), as an offset and not a factor, though changes within a host were good to 28%."], "members": [{"member": "(+3/+2)", "note": "+2 is never the stable charge. Its own record has further notes.", "HSE06": 0.98, "DD-r²SCAN": 0.99, "HISS": 1.04, "r²SCAN": 0.89}, {"member": "(+2/+1)", "note": "+2 is never the stable charge. Its own record has further notes. r²SCAN's rests on an extended curve.", "HSE06": 0.91, "DD-r²SCAN": 0.93, "HISS": 1.01, "r²SCAN": 0.79}], "agreement": {"margin": 0.03, "all methods": {"on_each_member's_sign": {"disagree": 0}, "on_each_pair's_order": {"agree": 0, "disagree": 0}}, "DD-r²SCAN against HSE06": {"on_each_member's_sign": {"disagree": 0}, "on_each_pair's_order": {"disagree": 0}, "mean_difference": 0.015, "mean_absolute_difference_as_percent_of_the_mean_size": 1.6, "mean_absolute_difference_in_changes_between_members_as_percent_of_their_mean_size": 14.3}, "HISS against HSE06": {"on_each_member's_sign": {"disagree": 0}, "on_each_pair's_order": {"agree": 0, "disagree": 0}, "mean_difference": 0.08, "mean_absolute_difference_as_percent_of_the_mean_size": 8.5, "mean_absolute_difference_in_changes_between_members_as_percent_of_their_mean_size": 57.1}, "r²SCAN against HSE06": {"on_each_member's_sign": {"disagree": 0}, "on_each_pair's_order": {"disagree": 0}, "mean_difference": -0.105, "mean_absolute_difference_as_percent_of_the_mean_size": 11.1, "mean_absolute_difference_in_changes_between_members_as_percent_of_their_mean_size": 42.9}}}, {"quantity": "the classical barrier to capturing an electron, in eV, where the level is in the gap and the curves give one under 2.5", "methods_and_checks": ["DFT, in supercells of 120 to 224 sites, with the screened hybrid HSE06, r²SCAN with 1/ε∞ of exact exchange (DD-r²SCAN), the middle-range hybrid HISS and plain r²SCAN. Each has its own band edges and its own curves, along the line between the two charges' minima. A small v is a vacancy. These missed their lab check: half of 16 in HSE06 were 0.12 to 2.3 eV where the measured activation energy is under 0.09, so a high one doesn't show that the real capture is slow."], "members": [{"member": "(+3/+2)", "note": "+2 is never the stable charge. Its own record has further notes. HSE06's, DD-r²SCAN's, HISS's and r²SCAN's rest on an extended curve."}, {"member": "(+2/+1)", "note": "+2 is never the stable charge. Its own record has further notes. HSE06's and DD-r²SCAN's rest on an extended curve."}]}, {"quantity": "the classical barrier to capturing a hole, in eV, where the level is in the gap and the curves give one under 2.5", "methods_and_checks": ["DFT, in supercells of 120 to 224 sites, with the screened hybrid HSE06, r²SCAN with 1/ε∞ of exact exchange (DD-r²SCAN), the middle-range hybrid HISS and plain r²SCAN. Each has its own band edges and its own curves, along the line between the two charges' minima. A small v is a vacancy. These missed their lab check: half of 16 in HSE06 were 0.12 to 2.3 eV where the measured activation energy is under 0.09, so a high one doesn't show that the real capture is slow."], "members": [{"member": "(+3/+2)", "note": "+2 is never the stable charge. Its own record has further notes.", "HSE06": 0.03, "DD-r²SCAN": 0.0, "HISS": 0.0}, {"member": "(+2/+1)", "note": "+2 is never the stable charge. Its own record has further notes.", "HSE06": 0.05, "DD-r²SCAN": 0.01, "HISS": 0.0}]}]}